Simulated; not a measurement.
{"formula": "Rh3PdIn4", "space_group": "R-3m", "property": "surface energy and work function", "of": {"face": "(1 0 -1 1)", "terminations": ["Pd, with In at 0.49 Å beneath it as cut", "In, with Rh at 0.48 Å, In at 0.97 Å, Rh at 1.45 Å, In at 1.93 Å and Rh at 2.42 Å beneath it as cut"]}, "method": {"name": "r²SCAN on a slab", "program": "dft", "known_error": "In our r²SCAN tests, work functions were 0.2 eV too low on average and up to 0.7 (37 faces of 16 crystals), and five elements' mean surface energies within 21% of measurement; compounds' are untested."}, "notes": ["The surface stress is rough: in our test on one face of a metal, it went from 0.8 to 1.9 N/m with the mesh and the thickness.", "The cut breaks 23.2 Rh–In (2.78 to 2.80 Å), 14.5 In–In (3.19 to 3.25 Å), 11.6 Pd–In (2.80 to 2.81 Å), 8.7 Rh–Pd (3.22 Å) and 5.8 Rh–Rh (3.22 Å) bonds per nm², for the two new faces together.", "The slab's two sides differ, so its energy and stress are their means, and any pair of numbers is in the order of the terminations.", "The slab is bare and stoichiometric. A learned potential (PET-OMat) chose its cut and starting positions, from which r²SCAN relaxed it, with its middle held. A reconstruction may have been missed, and no other thickness was tried."], "values": {"mean_surface_energy_J_per_m2": 1.38, "work_function_eV": [4.29, 4.17], "mean_tensile_surface_stress_averaged_over_directions_N_per_m": 1.7, "outer_atoms_move_out_from_slab_middle_A": [{"Pd": -0.21}, {"In": -0.09}]}, "structure": {"cell": {"a": 4.552, "c": 22.332}, "sites": [["Rh", "3a", 0, 0, 0], ["Rh", "6c", 0, 0, 0.25], ["Pd", "3b", 0, 0, 0.5], ["In", "6c", 0, 0, 0.1239], ["In", "6c", 0, 0, 0.374]], "relaxed_in": "r²SCAN", "starting_structure": "a calculated one from the Alexandria database", "slab": {"atoms": 24, "thickness_A": 11.6, "surface_cell": {"a": 4.55, "b": 7.89, "gamma": 106.8}}}, "ground_state": {"method": "r²SCAN", "program": "dft", "energy_above_hull_meV_per_atom": 24, "magnetic_order": "none"}, "notes_on_the_results": {"notes": ["Another cut of this face gives 1.34 J/m²."]}, "run_times": {"this_property": ["The learned potential PET-OMat, first guess at the structure, which DFT may not use (8 atoms): 8 s on 4 vCPUs (Intel Xeon).", "The learned potential PET-OMat, screening and relaxations of candidate slabs, 3 runs (at most 112 atoms): from 26 s (1 face) to 1.8 min (15 faces) on 16 vCPUs, summing to 3.0 min.", "r²SCAN relaxation in a fixed cell, 5 runs (cell with vacuum): from 9 s (16 atoms, 64 k-points, 4 steps) to 51 s (32 atoms, 40 k-points, 5 steps) on 16 vCPUs, summing to 2.8 min.", "r²SCAN single point, 6 runs: from 34 s (16 atoms, 714 k-points) to 2.2 min (48 atoms, 42 k-points, cell with vacuum) on 16 vCPUs, summing to 6.2 min.", "r²SCAN single point, 4 runs: from 24 s (16 atoms, 144 k-points, cell with vacuum) to 60 s (8 atoms, 1,421 k-points) on 4 vCPUs (AMD EPYC), summing to 2.9 min.", "Together these used 3.4 vCPU-hours.", "These runs were for 5 cuts of its faces together."]}}